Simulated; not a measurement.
{"formula": "Sr2ZnZrS5", "space_group": "Cmc2_1", "property": "spontaneous polarisation and its reversal", "method": {"name": "r²SCAN, by the Berry phase along a path from a relaxed non-polar structure, at 0 K", "program": "The DFT code, with our own scripts for that structure, the path, the branch and the barrier", "known_error": "In our tests on 22 ferroelectric phases, the polarisation at 0 K was typically 28% from the one measured at finite temperature and usually too high, by half or more in all five with barriers under 5 meV per atom. At worst it was 6.6 times the measured one in SrBi₂Ta₂O₉ and 3.5 times in Sn₂P₂S₆, or 1.9 and 2.3 times other published values, which we took up only after seeing those misses. No measurement tests the barrier or the field."}, "notes": ["The polarisation is the change from the reference, a non-polar structure halfway to the reversed crystal, on the one branch that the Berry phase follows over 6 points of a path from there to the crystal, which are interpolated and not relaxed. It is the charge that this route carries, and one that moves other atoms, or turns whole molecules, can give another size or the opposite sign.", "The reference was relaxed with its symmetry held, and is given with its own axes, origin and order of sites.", "The reference is the top of the path. Another route could be easier.", "The ideal field comes from the path's steepest slope of the energy against the polarisation, with the whole crystal turning over at once. Real crystals switch at far lower fields, by moving the walls between domains, if they don't break down first.", "The search went on to far references, which take a large shear, or a shift of over 1.2 Å for some atom or 0.56 Å as a root mean square.", "Of two far references that were found, DFT was given only the one that a learned potential, PET-OMat, chose after relaxing each itself. No value here is the potential's.", "References were sought only in the crystal's primitive cell. An antipolar order that needs a larger cell wasn't tried, and could lie far lower, even below the crystal.", "The remaining notes are on the crystal's structure and ground state.", "The gap in r²SCAN is typically 20 to 30% too narrow, by our tests."], "values": {"spontaneous_polarisation_μC_per_cm2": 27.7, "switching_barrier_upper_bound_meV_per_atom": 65.7, "polar_well_depth_upper_bound_meV_per_atom": 65.7, "ideal_switching_field_upper_bound_MV_per_cm": 32.1, "its_components_along_the_axes_μC_per_cm2": {"c": 27.7}, "quanta_between_branches_μC_per_cm2": {"c": 47.7}, "shifts_along_the_polarisation_Å": {"Sr1": 0.63, "Sr2": 0.0, "Zn": 0.95, "Zr": 0.07, "S1": -0.31, "S2": 0.08, "S3": 0.07, "S4": 0.25, "S5": -0.08}, "reference_band_gap_eV": 0.72, "reference_energy_above_the_crystal_meV_per_atom": 65.7, "reference_structure": {"space_group": "Cmcm", "cell": {"a": 3.931, "b": 17.387, "c": 11.839}, "sites": [["Sr", "8f", 0, 0.3824, 0.0392], ["Zn", "4c", 0, 0.0064, 0.25], ["Zr", "4c", 0, 0.721, 0.25], ["S", "4a", 0, 0, 0], ["S", "4c", 0, 0.5726, 0.25], ["S", "4c", 0, 0.8694, 0.25], ["S", "8f", 0, 0.2136, 0.1081]]}}, "structure": {"cell": {"a": 3.896, "b": 17.251, "c": 12.275}, "sites": [["Sr", "4a", 0, 0.1079, 0], ["Sr", "4a", 0, 0.1251, 0.371], ["Zn", "4a", 0, 0.4451, 0.237], ["Zr", "4a", 0, 0.2106, 0.6656], ["S", "4a", 0, 0.0595, 0.6343], ["S", "4a", 0, 0.2851, 0.0246], ["S", "4a", 0, 0.3045, 0.3075], ["S", "4a", 0, 0.3546, 0.6798], ["S", "4a", 0, 0.4999, 0.4029]], "relaxed_in": "r²SCAN", "starting_structure": "a calculated one from the Alexandria database"}, "ground_state": {"method": "r²SCAN", "program": "dft", "energy_above_hull_meV_per_atom": 20, "magnetic_order": "none"}, "notes_on_the_results": {"notes": ["The shifts of the crystal's sites run from the reference to the crystal, and are measured from the mean of the S atoms. The largest shift in any direction is 1.27 Å, of Zn.", "The path has a gap at every point that was calculated.", "A far one, in space group C2/c, lies 294 meV per atom above the crystal. It gives no polarisation, since it has no gap, or one under 0.15 eV, in r²SCAN (whose gaps are usually too narrow)."]}, "run_times": {"this_property": ["r²SCAN relaxation (18 atoms, 24 k-points, 10 steps): 37 s on 4 vCPUs (AMD EPYC).", "r²SCAN relaxation, 4 runs (18 atoms): from 10 s (81 k-points, 2 steps) to 34 s (240 k-points, 6 steps) on 16 vCPUs (AMD EPYC), summing to 90 s.", "r²SCAN single point (18 atoms, 120 k-points): 36 s on 4 vCPUs (AMD EPYC).", "r²SCAN single point (18 atoms, 240 k-points): 21 s on 16 vCPUs (AMD EPYC).", "r²SCAN single point with band energies, 2 runs (18 atoms, 81 k-points): 11 s (bands at 17 k-points) and 12 s (bands at 86 k-points) on 16 vCPUs (AMD EPYC).", "r²SCAN single point with Berry-phase polarisation, 6 runs (18 atoms, 147 k-points): 10 to 16 s each on 16 vCPUs (AMD EPYC), summing to 82 s.", "The learned potential PET-OMat, screening of polarisation-switching paths (18 atoms, 2 paths): 20 s on 4 vCPUs (AMD EPYC).", "Together these used 64 vCPU-minutes."]}}